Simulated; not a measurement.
{"formula": "TiNbAlC", "space_group": "P-6m2", "property": "orbital make-up of the electronic states", "method": {"name": "r²SCAN, with Löwdin's projections of the states", "program": "our DFT code", "known_error": "In our tests on 61 crystals, our DFT code and VASP agreed within 0.05 eV on a centre and 1 point on a share nine times in ten, but another choice of orbitals often changes a share by 10 to 60% of itself, and typically moves a centre by 0.1 eV, or by 0.3 for an early metal's d and 0.7 for a metal's p."}, "notes": ["Our DFT code projects the states on free atoms' orbitals, made orthogonal by Löwdin's method, and our own script averages over energy, so counts and shares are approximate.", "A shell's centre is the mean energy of the middle 80% of its filled states, over all its element's atoms, and its marks are the means around their 10% and 90% points. Its count includes its share of the bonds, so a formally empty shell has one too.", "Energies are from the Fermi level, and states are counted down to −17 eV. A shell may have gaps between its marks, so its centre is a mean and needn't be a level. Weight in a distant band can pull a mark far out, and the centre too.", "Densities of states are of both spins, and are converged to about 5%, except beside narrow peaks and in dips. Those at the Fermi level are averaged over about 0.1 eV, so beside a steep edge they take in its tail.", "The rest of the states lies in shells that aren't named, such as most elements' outer s, or in no orbital, as between the atoms. Most metals' empty p shells aren't projected on, so their neighbours' counts and shares take in part of that weight."], "structure": {"cell": {"a": 3.069, "c": 13.878}, "sites": [["Ti", "2g", 0, 0, 0.3372], ["Nb", "2h", "1/3", "2/3", 0.1628], ["Al", "1a", 0, 0, 0], ["Al", "1d", "1/3", "2/3", 0.5], ["C", "2i", "2/3", "1/3", 0.256]], "relaxed_in": "r²SCAN", "starting_structure": "a calculated one from the Open Quantum Materials Database"}, "values": {"filled_shells": {"Ti 3d": {"electrons_per_atom": 2.8, "centre_eV": -2.5, "lower_mark_eV": -6.4, "upper_mark_eV": -0.6}, "Nb 4d": {"electrons_per_atom": 4.1, "centre_eV": -2.95, "lower_mark_eV": null, "upper_mark_eV": -0.8}, "Al 3p": {"electrons_per_atom": 2.2, "centre_eV": -2.79, "lower_mark_eV": -6.5, "upper_mark_eV": -1.0}, "C 2p": {"electrons_per_atom": 3.2, "centre_eV": -4.03, "lower_mark_eV": -5.5, "upper_mark_eV": -2.6}}, "states_at_the_fermi_level_per_eV_per_atom": 0.32, "mean_states_per_eV_per_atom_in_ranges_from_the_fermi_level": {"−1.5 to 0 eV": 0.48, "−0.3 to 0 eV": 0.27, "0 to 0.3 eV": 0.37, "0 to 1.5 eV": 0.49}, "shares_at_the_fermi_level_percent": {"Ti 3d": 50, "Nb 4d": 33, "Al 3p": 10, "C 2p": 3, "the rest": 4}, "states_at_the_fermi_level_per_eV_per_atom_of_its_element": {"Ti 3d": 0.65, "Nb 4d": 0.43, "Al 3p": 0.12, "C 2p": 0.034}}, "ground_state": {"method": "r²SCAN", "program": "our DFT code", "energy_above_hull_meV_per_atom": 0, "magnetic_order": "none"}, "notes_on_the_results": {"notes": ["Part of Nb 4d lies far down, among the s bands, which pull its lower mark down to −7.3 eV, so that isn't given as a value.", "Within 1.5 eV of the Fermi level the density of states, per eV and atom and averaged over about 0.1 eV, is highest (0.93) at +1.45 eV. Within 1.5 eV of the Fermi level it is lowest (0.23) at −0.25 eV."]}, "run_times": {"this_property": ["Our DFT code, r²SCAN single point with density of states (8 atoms, 507 k-points, 3,125-point k-mesh for the density of states): 36 s on 4 vCPUs (AMD EPYC)."]}}